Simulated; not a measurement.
{"formula": "Y3As2P", "space_group": "Fddd", "property": "electric field gradients and quadrupole couplings", "method": {"name": "r²SCAN", "program": "dft", "known_error": "In our tests on 74 crystals, 83 quadrupole couplings of various elements lay typically 10% from the measured ones, and within 25% four times in five, though small ones can be far off."}, "notes": ["The gradients are for atoms at rest. Vzz is the tensor's principal value of largest size. A coupling is the size of eQVzz/h, for the isotope's tabulated quadrupole moment Q (Stone, IAEA, INDC(NDS)-0833, 2021). A site's number counts its element's sites in the structure's order."], "caution": "Some of these results are doubtful; see the notes after them.", "values": {"sites": {"Y1": {"Vzz_1e21_V_per_m2": -0.15, "asymmetry": 0.01}, "Y2": {"Vzz_1e21_V_per_m2": -0.18, "asymmetry": 0.42}, "As1": {"Vzz_1e21_V_per_m2": -0.49, "asymmetry": 0.15, "Vzz_axis": "at 28° to its shortest bond (to Y)", "isotope": "75As", "quadrupole_coupling_size_MHz": 3.68, "highest_NQR_line_MHz": 1.85}, "As2": {"Vzz_1e21_V_per_m2": 0.35, "asymmetry": 0.85, "Vzz_axis": "at 72° to its shortest bond (to Y)", "isotope": "75As", "quadrupole_coupling_size_MHz": 2.65, "highest_NQR_line_MHz": 1.48}, "P": {"Vzz_1e21_V_per_m2": -0.1, "asymmetry": 0.49}}}, "structure": {"origin_choice": 2, "cell": {"a": 8.17, "b": 11.557, "c": 24.508}, "sites": [["Y", "16e", 0.3704, 0.125, 0.125], ["Y", "32h", 0.1228, 0.3728, 0.2093], ["As", "16g", 0.125, 0.125, 0.3753], ["As", "16g", 0.125, 0.125, 0.542], ["P", "16g", 0.125, 0.125, 0.0417]], "relaxed_in": "r²SCAN", "starting_structure": "a calculated one from the Alexandria database"}, "ground_state": {"method": "r²SCAN", "program": "dft", "energy_above_hull_meV_per_atom": 3, "magnetic_order": "none"}, "notes_on_the_results": {"notes": ["By Löwdin's projections, As1's p orbital along the axis of Vzz holds 1.36 electrons, and the two across it 1.36 each on average; As2's p orbital along the axis of Vzz holds 1.36 electrons, and the two across it 1.36 each on average. These counts move charge from anions to cations, so they compare only between sites with like neighbours, and to about 0.03 electron. In our tests an imbalance of under 0.2 electron followed the gradient poorly.", "At Y1, Y2 and P, a coarser mesh of k-points may change the gradient by up to a quarter, or by 0.04 × 10²¹ V/m² where it is small.", "Where the asymmetry is near 1, Vzz's sign and axis say little."]}, "run_times": {"this_property": ["r²SCAN single point with electric field gradients, 2 runs (24 atoms): 31 s (324 k-points) and 34 s (144 k-points) on 16 vCPUs (Intel Xeon).", "r²SCAN single point (24 atoms, 144 k-points): 51 s on 16 vCPUs (Intel Xeon).", "Together these used 31 vCPU-minutes."]}}